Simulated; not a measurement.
{"material": "amorphous Al₄₃Si₂₉Ta₂₈ oxide", "family": "silicate, aluminate and oxynitride glasses", "design": {"Al": 43, "Mg": 0, "Sr": 0, "La": 0, "Y": 0, "Sc": 0, "Ta": 28, "Ti": 0, "nitrogen": 0}, "nominal_atomic_percent": {"Al": 14.7, "Si": 9.91, "Ta": 9.57, "O": 65.81}, "method": "A learned potential (a NEP fitted to r²SCAN) cooled 16 melts of about 400 atoms from 3462 K at 7 K/ps in LAMMPS. Anions were kept from pairing in the melts, and any percentage of N in the name is of the anions. The densities and neighbours are the potential's, at 300 K, over the 16 that stayed amorphous. The mean coordination counts the anions around a cation, which lie within 2.4 Å of Al, 2.1 Å of Si and 2.6 Å of Ta. The neighbours are counted in the same way. The rest are means over small cells, which the potential quenched faster. r²SCAN in the DFT code relaxed the atoms without spin, in a cell whose volume the potential had set, and HSE06 was run on the result. A gap lies between a cell's highest filled and lowest empty levels at Γ, so tail and defect states count. The formation energy is from the elements' crystals and O₂ and N₂ molecules, with no correction. The quench is many orders of magnitude faster than any real melt's, and the glass has no hydrogen or pores, so a deposited film may be denser or lighter. This composition may crystallise or unmix when it is really melted.", "check_against_measurements": {"summary": "This method's density was compared with 56 measurements on bulk silicate, aluminate and oxynitride glasses, of which 23 were new after the potential's last refit. It was 4% low on average and 11% low at worst, in the only glass with Ta, and a change between two glasses was off by 3.7% (root mean square). Only one glass had Ti, and every one with nitrogen also had Mg, Sr, Sc, Y or La. The number density is the same quantity over the known mean mass, so it has the same errors. No deposited film was compared, and nor was any gap, formation energy or coordination number.", "properties": {"density": {"bar": "met", "least_change_taken_as_resolved": "8%"}, "number density": {"bar": "met", "least_change_taken_as_resolved": "8%"}}}, "density_g_per_cm3": {"mean": 4.009, "standard_error": 0.033}, "atoms_per_nm3": {"mean": 69.752, "standard_error": 0.561}, "mean_coordination": {"mean": 4.461, "standard_error": 0.017}, "formation_energy_ev_per_atom": {"mean": -2.993, "standard_error": 0.004}, "r2scan_gap_ev": {"mean": 3.766, "standard_error": 0.2}, "hse06_gap_ev": {"mean": 4.912, "standard_error": 0.203}, "each_glass_density_g_per_cm3": [3.933, 4.099, 4.228, 4.098, 4.008, 3.921, 4.051, 4.013, 4.115, 3.889, 4.151, 3.705, 3.915, 4.014, 4.123, 3.878], "neighbours": {"Al": {"O": {"number": 4.295, "distance_angstrom": 1.805}}, "Si": {"O": {"number": 4.003, "distance_angstrom": 1.628}}, "Ta": {"O": {"number": 5.189, "distance_angstrom": 1.968}}}, "small_cells": {"asked": 6, "relaxed": 6, "with_hse06": 6, "whose_relaxation_ended_early": 0, "with_crystalline_order": 0}, "run_times": ["a learned potential's quench at 7 K/ps in LAMMPS, 4 melts to a run, 4 runs (398 to 403 atoms): 3,823 to 4,109 s each on 4 vCPUs (AMD EPYC).", "a learned potential's quench of 6 small cells in LAMMPS (82 atoms): 239 s on 4 vCPUs (AMD EPYC).", "r²SCAN relaxation, 6 runs (82 atoms): 24 to 97 s each on 16 vCPUs (AMD EPYC, Intel Xeon).", "r²SCAN single point, 6 runs (82 atoms): 6 to 18 s each on 16 vCPUs (AMD EPYC, Intel Xeon).", "HSE06 single point, 6 runs (82 atoms): 15 to 27 s each on 16 vCPUs (AMD EPYC, Intel Xeon)."]}